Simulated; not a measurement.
{"property": "capture of carriers at a defect's level", "host": "4H-SiC", "formula": "SiC", "space_group": "P6_3mc", "defect": "B on a site of C next to Cl on a site of C", "symbol": "B_C–Cl_C", "level": "(+2/+1)", "lies_on": "the hexagonal site of C and the quasi-cubic site of C", "series": ["Capture at the levels of B_C–Cl_C in 4H-SiC", "Capture at the (+2/+1) level of B_C in 4H-SiC, alone and with a neighbouring defect", "Capture at the (+2/+1) level of Cl_C in 4H-SiC, alone and with a neighbouring defect"], "method": "Every value is calculated by DFT, and not measured, in our plane-wave PAW DFT code. Each is under its method's name: the screened hybrid HSE06; DD-r²SCAN, which is r²SCAN with a share of 1/ε∞ = 0.151 of unscreened exact exchange; the middle-range hybrid HISS; or plain r²SCAN, whose gap is too narrow. The cell has 160 sites, on r²SCAN's lattice, with a shifted 2×2×2 k-mesh and smooth cutoffs centred on 390 eV (HSE06, DD-r²SCAN, HISS and r²SCAN). Each charge's start came from a search of many sites, shapes and spins in r²SCAN and HSE06, on an earlier build. HSE06 relaxed those starts. To find two states that a downhill path joins, one charge's structure is then given the other charge and relaxed. Each method relaxed both states at those spins, and followed each along the line through the minima, with closed shells kept unpolarised. Lower electronic states were searched for at both minima's structures, and not at the other points. The points take a looser SCF tolerance than the default, which moved a test's energy by under 0.2 meV. Where the carrier leaves its orbital on the defect, the difference of the two curves is extended as a straight line. Levels have Kumagai and Oba's correction (Phys. Rev. B 89, 195205), and count from that method's own band edges. The ions beyond the cell are added, as a second vibration that a point charge displaces, to the relaxation energies, Huang–Rhys factors, light, barriers and cross-sections. Cross-sections follow Alkauskas, Yan and Van de Walle (Phys. Rev. B 90, 075202), on each method's anharmonic curves. All take HSE06's electron–phonon coupling with the bands within 26 meV of the edge, uncorrected for the cell's charge, and a point charge's Sommerfeld factor at HSE06's harmonic mean mass. That analysis is by our own code. There is no spin–orbit coupling, dispersion term, vibrational entropy or narrowing of the gap by vibrations.", "lab_check": {"result": "This kind missed most of the marks that were set before it was compared with measurements. Only its levels passed. The figures are HSE06's, mostly for Si, Ge and GaN, and no gate oxide or silicon nitride was checked.", "levels": "Passed in HSE06 and DD-r²SCAN, and missed in the other two. 55 of 57 were found, and missed by 0.13 eV on average (10% of the gap), and by up to 0.67. DD-r²SCAN's missed by 0.13, HISS's by 0.18 and r²SCAN's by 0.28. Differences within a host missed by 0.14 eV, which is 90% of their mean size, though those over 0.2 eV had the right sign in 93% of pairs. The only three in oxides (Ga₂O₃ and ZnO) were all about 0.4 eV too shallow (34 to 71% of their depth). HSE06's gaps of GaN and AlN are 8% too narrow, and the other hybrids' 5 to 16% too wide. Oxides' gaps may be further off.", "relaxation_energies": "Missed. 20 were too large by 0.17 eV on average (53% of the measured mean), as an offset and not a factor, and the other hybrids' were larger still. In GaN about 0.07 eV of that comes from how the measured ones are defined. Changes within a host were good to 28%, and those over 0.1 eV had the right sign in 96% of pairs. Ten phonon energies were 37% too low, largely as they leave out the ions beyond the cell.", "light": "Missed. All 16 energies were too low, by 0.45 eV on average (17%; DD-r²SCAN's missed by 12% and HISS's by 11%) and by up to 1.3 in ZnO, though changes over 0.2 eV within a host all had the right sign. Ten widths in GaN were within 11% on average, but their order was unreliable.", "cross_sections": "Missed badly. 30 of 44 got a value. The 16 that release under three times their relaxation energy were off by a median factor of 10, and by up to 10⁵. The other 14 were off by a median factor of about 6,000, and by up to 10¹⁰ or more, nearly all too low, as were all 7 at attractive centres.", "barriers": "Missed. The cross-sections' own had a value for only 11, which missed by 0.02 eV on average, or as much as their size. Of the 16 classical barriers on the curves, 8 were under 0.1 eV, and the rest were 0.12 to 2.3 eV. So a high barrier or a small cross-section here doesn't show that the real capture is slow."}, "known_error": "A random sample, of 69 levels of 25 defects, was repeated in HSE06 in a cell about twice as large, at one k-point. In gaps over 2 eV the levels moved by 0.3% of the gap on average, the relaxation energies by 1.5% of their mean and the barriers by 5% of theirs. In narrower gaps those were 1.3%, 7% and 27%, the last mostly in a few cases. Cross-sections typically moved under twofold, but at worst by over 10⁵ (in Ge). By the later, fuller set of those repeats, about one in nine distances between the minima, and one in seven Huang–Rhys factors, moved by 10% or more. Searching 26 crossings in all coordinates changed their barriers by about 20% of their mean, and lowered 5 by over 0.1 eV. In a small cell, VASP's HSE06 repeated 172 sums of the two relaxation energies to 0.3% of their mean in the wider gaps, and to 0.5% in the narrower. In one more it ended in another electronic state, and was 55% higher. A barrier that rests on an extended curve is rough. Searching 61 defects again, with three times the random moves, found a lower state at 7 of their 183 stable charges (4%).", "definitions": "Q is the mass-weighted distance along the straight line from the higher charge's minimum (x = 0) to the lower's (x = 1). A charge's relaxation energy is its energy at the other's structure above its own minimum. Its phonon energy is from the cell's curvature along Q about that minimum, and its Huang–Rhys factor counts the phonons in its relaxation. A barrier on the curves is the least classical energy at which the two states meet, with the carrier at its band's edge. Tunnelling or a crossing off the line can make a real activation energy far lower, and a repulsive centre's field adds to it. Marcus's is (released − λ)²/4λ, for the mean relaxation energy λ, where the two are within twofold. A capture is inverted if it releases more than the final charge's relaxation energy. Light's energies are vertical ones, between the level and that band's edge. They're given where they lie in the gap and both charges keep the carrier on the defect, and don't show that it glows. A width is at half height, for a Gaussian. It takes one vibration along the line for all those in the cell, and so is narrower than they would give wherever soft and stiff ones both take part. A cross-section is for direct capture by many phonons alone, into one final structure, and is the coefficient over √(3kT/m), with the density-of-states mass. It leaves out capture through excited or hydrogen-like states, other vibrations, Auger capture and light, so a real one can be far larger. The carrier is taken to be in its band, though many oxides trap holes by themselves. A host's atom between the sites, with an empty site beside it, has sometimes just swung aside by about 1 Å, with its bonds whole. A small v is a vacancy.", "notes_with_values_in_HSE06_unless_they_name_another_method": ["Some of these results are doubtful; see the notes after them."], "band_gap_eV": {"HSE06": 3.14, "DD-r²SCAN": 3.5, "HISS": 3.68, "r²SCAN": 2.61}, "level_above_valence_band_eV": {"HSE06": 2.19, "DD-r²SCAN": 2.27, "HISS": 2.48, "r²SCAN": 1.71}, "distance_between_the_minima_u½Å": {"HSE06": 1.37, "DD-r²SCAN": 1.45, "HISS": 1.46, "r²SCAN": 1.38}, "longest_move_of_an_atom_Å": {"HSE06": 0.24, "DD-r²SCAN": 0.25, "HISS": 0.25, "r²SCAN": 0.24}, "part_of_each_relaxation_energy_from_ions_beyond_the_cell_eV": 0.09, "states": [{"charge": 2, "net_spin_μB": 0, "structure_in_HSE06": "One Cl lies on a 4-fold site of C, with 4 Si at 2.26 to 2.33 Å. One B lies on a 4-fold site of C, with 4 Si at 1.85 to 1.94 Å. Those two atoms are 3.14 Å apart.", "relaxation_energy_eV": {"HSE06": 0.63, "DD-r²SCAN": 0.71, "HISS": 0.74, "r²SCAN": 0.63}, "phonon_energy_meV": {"HSE06": 51, "DD-r²SCAN": 52, "HISS": 52, "r²SCAN": 51}, "Huang_Rhys_factor": {"HSE06": 11.0, "DD-r²SCAN": 13.0, "HISS": 13.0, "r²SCAN": 11.0}}, {"charge": 1, "net_spin_μB": 1, "structure_in_HSE06": "One Cl lies on a 4-fold site of C, with 4 Si at 2.22 to 2.52 Å. One B lies on a 4-fold site of C, with 4 Si at 1.85 to 1.94 Å. Those two atoms are 3.14 Å apart.", "relaxation_energy_eV": {"HSE06": 0.36, "DD-r²SCAN": 0.49, "HISS": 0.49, "r²SCAN": 0.38}, "phonon_energy_meV": {"HSE06": 46, "DD-r²SCAN": 49, "HISS": 51, "r²SCAN": 46}, "Huang_Rhys_factor": {"HSE06": 6.7, "DD-r²SCAN": 8.9, "HISS": 8.7, "r²SCAN": 7.1}}], "electron_capture": {"reaction": "B_C–Cl_C(+2) + e⁻ → B_C–Cl_C(+1)", "centre": "attractive", "energy_released_eV": {"HSE06": 0.95, "DD-r²SCAN": 1.23, "HISS": 1.2, "r²SCAN": 0.9}, "barrier_on_the_curves_eV": {"HSE06": "not found, as the level stops moving", "DD-r²SCAN": "not found, as the level stops moving", "HISS": "not found, as the level stops moving", "r²SCAN": "not found, as the level stops moving"}, "Marcus's_barrier_eV": {"HSE06": 0.1, "DD-r²SCAN": 0.17, "HISS": 0.14, "r²SCAN": 0.08}, "emitted_light_eV": {"HSE06": 0.58, "DD-r²SCAN": 0.74, "HISS": 0.71, "r²SCAN": 0.52}, "its_width_at_0_K_eV": {"HSE06": 0.27, "DD-r²SCAN": 0.28, "HISS": 0.27, "r²SCAN": 0.27}, "absorbed_light_that_frees_the_carrier_eV": {"HSE06": 1.57, "DD-r²SCAN": 1.95, "HISS": 1.94, "r²SCAN": 1.53}, "no_cross_section": "The curves give none."}, "hole_capture": {"reaction": "B_C–Cl_C(+1) + h⁺ → B_C–Cl_C(+2)", "centre": "repulsive", "energy_released_eV": {"HSE06": 2.19, "DD-r²SCAN": 2.27, "HISS": 2.48, "r²SCAN": 1.71}, "barrier_rests_on_an_extended_curve_in": "HSE06, DD-r²SCAN and HISS", "barrier_on_the_curves_eV": {"HSE06": 1.32, "DD-r²SCAN": 1.36, "HISS": 1.56, "r²SCAN": 0.61}, "Marcus's_barrier_eV": {"HSE06": 1.46, "DD-r²SCAN": 1.15, "HISS": 1.41, "r²SCAN": 0.72}, "emitted_light_eV": {"HSE06": 1.57, "DD-r²SCAN": 1.55, "HISS": 1.74, "r²SCAN": 1.08}, "its_width_at_0_K_eV": {"HSE06": 0.46, "DD-r²SCAN": 0.47, "HISS": 0.49, "r²SCAN": 0.45}, "absorbed_light_that_frees_the_carrier_eV": {"HSE06": 2.56, "DD-r²SCAN": 2.76, "HISS": 2.97, "r²SCAN": 2.09}, "doubts_on_the_cross_section": "In HSE06 the capture releases over three times its relaxation energy, where one vibration gives far too little, and other routes usually take over.", "direct_multiphonon_cross_section_at_300_K_cm²": {"HSE06": "under 1e-24", "DD-r²SCAN": "under 1e-24", "HISS": "under 1e-24", "r²SCAN": 3.9e-22}, "in_HSE06": {"coupling_eV_per_u½Å": 0.014, "coupling_taken_at": "B_C–Cl_C(+2)", "Sommerfeld_factor_at_300_K": 0.0028}}, "agreement_between_methods": {"the_level_lies": {"in the gap's upper half": "HSE06, DD-r²SCAN, HISS and r²SCAN"}, "the_electron's_capture_is": {"inverted": "HSE06, DD-r²SCAN, HISS and r²SCAN"}, "the_hole's_capture_is": {"inverted": "HSE06, DD-r²SCAN, HISS and r²SCAN"}, "range_of_λ_among_the_hybrids_as_percent_of_its_mean": 21}, "atoms_in_HSE06": {"orbital_that_takes_the_carrier": "By Löwdin's projections at x = 0.5 and one k-point, which can make like atoms differ, it has 31% on Si7 (mostly p), and 23% on the half of the atoms that is furthest from the defect.", "bonds_and_near_distances_that_change_most_Å_from_+2_to_+1": ["Si7–Cl1 2.279 → 2.516", "Si9–Si7 2.814 → 2.606", "Si7–Si8 2.828 → 2.622", "Si7–Si10 2.825 → 2.620", "Si5–Cl1 2.258 → 2.219", "Cl1–Si1 2.334 → 2.301"], "columns": "atom | place at x = 0, in Å from the defect's middle | move to x = 1, in Å | moments at x = 0 and 1, in μB | Bader charges likewise", "nearest_atoms": ["Cl1 | 0.77 0.45 -1.29 | 0.00 0.00 0.00 | 0.00 0.02 | -0.93 -0.92", "B1 | -0.77 -0.45 1.29 | -0.01 0.00 0.00 | 0.00 0.00 | -2.84 -2.85", "Si1 | -1.13 -0.65 -0.51 | 0.02 0.02 -0.01 | 0.00 0.01 | 2.62 2.63", "Si2 | -0.81 1.37 1.91 | 0.00 0.00 -0.01 | 0.00 0.00 | 2.73 2.72", "Si3 | 0.78 -1.38 1.91 | 0.00 0.01 0.00 | 0.00 0.01 | 2.73 2.73", "Si4 | -2.37 -1.37 1.92 | 0.00 0.00 -0.01 | 0.00 0.00 | 2.71 2.70", "Si5 | 0.76 0.44 -3.55 | 0.00 0.00 0.04 | 0.00 0.00 | 2.84 2.85", "Si6 | 0.76 2.58 -0.49 | -0.01 -0.03 -0.01 | 0.00 0.01 | 2.84 2.84", "Si7 | 2.61 -0.63 -0.49 | 0.19 -0.11 0.08 | 0.00 0.26 | 2.84 2.44", "C1 | 2.34 -0.46 1.29 | -0.02 0.01 0.04 | 0.00 0.04 | -2.86 -2.91", "Si8 | 3.88 -1.36 1.93 | -0.01 0.00 -0.02 | 0.00 0.06 | 2.86 2.84", "Si9 | 3.86 -3.15 -0.62 | -0.01 0.03 0.01 | 0.00 0.07 | 2.86 2.84", "Si10 | 5.43 -0.46 -0.62 | -0.03 -0.01 0.01 | 0.00 0.06 | 2.86 2.84"]}, "curves_in_HSE06": {"columns": "x | Q in u½Å | the cell's energy in eV above its own minimum, of B_C–Cl_C(+2) | of B_C–Cl_C(+1). Brackets mark a point that the curve leaves out, as one charge's electrons are changing their state there or before it, and a dash one that wasn't obtained.", "points": ["-1.85 | -2.54 | 2.651 | (2.911)", "-1.43 | -1.96 | 1.439 | (1.739)", "-0.98 | -1.35 | 0.629 | 0.959", "-0.50 | -0.69 | 0.153 | 0.493", "0.00 | 0.00 | 0.000 | 0.272", "0.25 | 0.34 | 0.035 | 0.187", "0.50 | 0.69 | 0.138 | 0.097", "0.75 | 1.03 | 0.307 | 0.027", "1.00 | 1.37 | 0.540 | 0.000", "1.58 | 2.17 | 1.336 | 0.187", "2.02 | 2.77 | 2.184 | 0.626", "2.48 | 3.40 | (3.329) | 1.417", "2.95 | 4.05 | (4.802) | 2.613"]}, "host_crystal": {"primitive_cell_Å": ["3.0779 0.0000 0.0000", "-1.5390 2.6655 0.0000", "0.0000 0.0000 10.0772"], "supercell_matrix": [[0, 4, 0], [2, -1, -1], [-5, -2, 0]], "nearest_image_Å": 12.3, "means_over_directions_in_r²SCAN": {"optical_permittivity": 6.64, "static_permittivity": 10.0, "mean_longitudinal_optical_phonon_meV": 121}, "masses_of_one_band_and_valley_in_HSE06": {"electron": {"density_of_states": 0.35, "harmonic_mean": 0.34}, "hole": {"density_of_states": 1.6, "harmonic_mean": 0.68}}}, "notes_on_the_results": {"notes_with_values_in_HSE06_unless_they_name_another_method": ["When the lowest B_C–Cl_C(+1) was given a hole, it relaxed to a state 0.10 eV above the lowest B_C–Cl_C(+2).", "In HSE06, DD-r²SCAN, HISS and r²SCAN the level stops moving along the line before it reaches the conduction band. An excited state, which an extended curve may follow, or other motions could still take it there, so this doesn't show that electrons are captured slowly.", "In HSE06, DD-r²SCAN, HISS and r²SCAN the carrier moves to other atoms on the way to the conduction band, and the curves follow it. Its first orbital might still reach the band.", "In HSE06 and r²SCAN the carrier's orbital reaches across much of the cell, so its values may depend on the cell's size."]}, "run_times": ["HSE06 relaxation and search for lower electronic states in our DFT code, 4 runs (160 atoms): 21 to 28 s each on one H100.", "HSE06 in our DFT code: both charges' relaxations, the points of both curves, and the searches for lower electronic states (160 atoms): 175 s on one H100.", "HSE06 relaxation of the perfect supercell, and band edges in the primitive cell, in our DFT code (160 atoms): 12 s on one H200.", "HSE06 electron–phonon couplings with the band edges in our DFT code (160 atoms): 90 s on one H100.", "DD-r²SCAN in our DFT code: both charges' relaxations, the points of both curves, and the searches for lower electronic states (160 atoms): 210 s on one H100.", "DD-r²SCAN relaxation of the perfect supercell, and band edges in the primitive cell, in our DFT code (160 atoms): 15 s on one H100.", "HISS in our DFT code: both charges' relaxations, the points of both curves, and the searches for lower electronic states (160 atoms): 214 s on one H100.", "HISS relaxation of the perfect supercell, and band edges in the primitive cell, in our DFT code (160 atoms): 33 s on one H200.", "r²SCAN in our DFT code: both charges' relaxations, the points of both curves, and the searches for lower electronic states (160 atoms): 851 s on 32 vCPUs (AMD EPYC 9755).", "r²SCAN relaxation of the perfect supercell, and band edges in the primitive cell, in our DFT code (160 atoms): 17 s on 32 vCPUs (AMD EPYC)."]}